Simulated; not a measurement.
{"material": "amorphous SiO₂/largely crystalline HfO₂ with an oxide layer of 50% Ce and 50% Te", "family": "dipole layers between amorphous silica and largely crystalline hafnia", "design": {"dopant": "Ce", "codopant": "Te", "share": 50}, "added_cations_1e14_per_cm2": {"Ce": 3.63, "Te": 3.63}, "method": "Learned potentials made this structure. NEP89 quenched the two films, and PET-MAD relaxed them, and then, with every mass set to 25 u, melted the middle of the stack at 5000 K, held it at 3200 K for 4.5 ps, cooled it to 1400 K in 9 ps and then to 100 K, and relaxed it. r²SCAN at 500 eV (PAW, Γ point, dipole correction) then relaxed it for up to 12 steps, towards 0.12 eV/Å. Atoms tagged 0 stayed where the potentials put them, and those tagged 2 moved as one body. The undoped stacks' and crystalline oxides' values were calculated beforehand in the DFT code, with the same PAW files. A threshold shift is the vacuum step of a blank, which is the same stack with a layer of HfO₂, less this stack's.", "check_against_measurements": "This method missed its check: for six elements, differences between mean shifts were 0.32 V off, where 0.25 was allowed and predicting no change gives 0.44. That supports a large change's direction, and not its size. The other quantities are unchecked. No measured shift was compared for Ce. No measured shift was compared for Te.", "limits": "There is no silicon channel, gate metal or fixed charge, and the layer was put at the interface by hand. The potentials have no explicit long-range electrostatics. PET-MAD's energies favour large dipoles more than r²SCAN's do, so it probably exaggerates differences between layers. The slab's free faces can set its gap. The melt's height is fixed by an assumed volume for each oxide, which the added thickness mostly repeats.", "note": "This is one small glass. Its step scatters from glass to glass by 0.6 to 1.2 V, depending on the layer, so only the mean of many is a prediction. A state's shares are as the DFT code divides it among the atoms, and another division would give other shares.", "zero_of_the_shifts": "The blank only adds HfO₂ to HfO₂, which should shift nothing, yet its vacuum step lies 0.26 ± 0.05 V from that of the stack with no layer, for an unknown cause. So the zero of these shifts is unsure by about that much, and those from the blank were mostly more negative than the measured ones.", "threshold_shift_of_all_cells_V": {"mean": -0.607, "standard_error": 0.07, "cells": 121, "mean_from_the_stack_with_no_layer": -0.352}, "r2SCAN": {"vacuum_step_hafnia_less_silica_eV": -1.911, "slab_gap_eV": 1.743, "highest_filled_state_shares": {"O": 0.72, "Si": 0.01, "Hf": 0.01, "Ce": 0.05, "Te": 0.22}, "lowest_empty_state_shares": {"O": 0.06, "Si": 0.0, "Hf": 0.01, "Ce": 0.93, "Te": 0.0}, "threshold_shift_V": 1.177, "largest_force_left_eV_per_angstrom": 0.079, "dopants": {"Ce": {"effective_coordination_number": 5.24, "oxygen_bond_angstrom": 2.232, "share_of_its_oxygens_on_Si": 0.2, "share_of_its_oxygens_on_Hf": 0.75}, "Te": {"effective_coordination_number": 3.49, "oxygen_bond_angstrom": 1.951, "share_of_its_oxygens_on_Si": 0.27, "share_of_its_oxygens_on_Hf": 0.47}}, "Si_O_Si_bridges": 42, "oxygens_on_one_Si": 12, "O_O_bonds": 0}, "structure_from_the_learned_potentials": {"cell_angstrom": [10.5, 10.5, 30.0], "elements": "O O Si O O O O O O O Si O O O Si Si O O Si Si O O Si Si O O Si O Si Si O Si Si Si Si Si O Si Si O Si O Si O O O O O Si O O O O O O Si O O O O O O O Si O O Si O O O O O O Hf Hf Hf O O O Hf O O O O O Hf O O O Hf Hf Hf O O O Hf O O O O O Hf O O O O O O O Hf O O O O Hf O Hf O O Hf Hf O O O Hf O O O O O Hf O Hf Hf Hf Hf O Hf O O O Hf O Hf O O O Ce O O O Te O O O O O Te Ce O O O O Te Ce Ce Te O", "tags": "101000101101001011110110100000111000111111111010111100001000001000010111221122212111221111121222212112122121221211111212211122222221111211122221111111111111111111111111", "positions_angstrom": [[8.448, 8.777, 10.096], [10.096, 2.97, 6.17], [1.138, 9.646, 11.409], [10.276, 7.886, 8.293], [8.275, 9.634, 7.65], [0.673, 5.413, 7.411], [8.219, 4.714, 10.534], [6.567, 9.819, 5.505], [1.13, 6.277, 9.86], [1.439, 0.394, 12.436], [7.968, 6.648, 6.519], [3.116, 5.758, 15.014], [10.433, 0.871, 7.714], [6.603, 4.826, 8.511], [6.3, 7.242, 12.11], [10.237, 1.318, 6.16], [0.946, 6.374, 16.396], [1.603, 4.976, 12.284], [5.227, 2.81, 11.8], [2.15, 5.436, 10.827], [8.426, 7.992, 5.663], [3.844, 2.185, 11.205], [2.526, 6.018, 16.495], [3.906, 7.888, 8.069], [3.441, 6.392, 11.121], [9.047, 0.356, 5.535], [1.273, 0.52, 8.545], [5.052, 3.951, 6.689], [8.095, 9.594, 6.037], [8.754, 8.41, 8.601], [5.698, 4.017, 10.853], [3.761, 7.981, 11.067], [3.16, 2.67, 9.805], [2.573, 0.771, 6.005], [4.541, 2.48, 7.14], [5.128, 10.182, 6.17], [2.436, 8.722, 11.593], [8.028, 1.571, 11.868], [8.707, 9.006, 11.669], [7.725, 7.976, 12.445], [6.7, 5.053, 10.115], [5.075, 8.311, 11.948], [2.346, 0.324, 13.807], [2.708, 4.202, 9.93], [10.491, 3.569, 10.996], [2.347, 10.496, 7.441], [8.314, 4.073, 17.276], [4.578, 6.407, 7.92], [9.16, 3.485, 10.092], [8.399, 2.077, 10.353], [6.407, 6.541, 10.633], [6.402, 1.716, 12.028], [7.896, 7.128, 8.088], [5.435, 1.147, 6.852], [3.135, 2.264, 6.344], [9.962, 4.317, 7.132], [10.31, 8.846, 11.903], [4.354, 2.448, 8.746], [2.32, 7.533, 7.83], [6.473, 6.124, 6.162], [8.878, 5.3, 6.409], [1.109, 0.936, 5.325], [4.064, 8.481, 9.552], [0.96, 6.769, 8.305], [9.624, 3.639, 8.579], [4.681, 8.892, 7.055], [5.628, 5.337, 7.312], [1.885, 1.826, 9.296], [3.78, 10.468, 5.246], [6.59, 2.251, 16.185], [2.35, 1.702, 14.665], [0.96, 10.051, 9.827], [5.785, 5.751, 22.743], [7.04, 2.249, 24.325], [8.567, 0.59, 19.204], [5.979, 2.28, 20.604], [8.508, 5.753, 22.93], [5.786, 2.25, 22.743], [5.748, 0.5, 24.7], [8.624, 3.951, 19.346], [5.746, 7.506, 24.699], [1.262, 0.638, 17.124], [7.082, 0.329, 14.693], [4.776, 9.216, 18.991], [0.493, 4.002, 24.691], [9.624, 7.501, 23.218], [9.872, 9.416, 19.12], [4.604, 4.07, 21.128], [4.249, 3.302, 15.824], [2.375, 2.548, 16.559], [4.81, 5.005, 14.418], [7.042, 9.248, 24.325], [4.662, 0.522, 21.0], [3.26, 2.252, 22.939], [5.788, 9.246, 22.741], [9.623, 4.001, 23.217], [0.494, 0.501, 24.692], [2.142, 2.472, 18.754], [8.51, 9.25, 22.931], [7.148, 3.987, 20.866], [10.161, 7.471, 20.972], [4.372, 7.504, 23.229], [1.872, 0.587, 20.633], [8.19, 7.499, 24.748], [2.935, 4.001, 24.751], [4.736, 7.493, 21.02], [5.747, 4.004, 24.7], [2.362, 6.1, 19.838], [8.187, 4.001, 24.743], [1.785, 9.25, 24.325], [9.827, 3.971, 21.108], [0.493, 7.501, 24.692], [9.904, 0.122, 14.903], [1.834, 9.564, 14.767], [6.05, 5.719, 20.661], [1.843, 3.9, 20.875], [0.73, 2.231, 20.561], [0.536, 5.745, 22.735], [4.699, 2.644, 19.035], [1.786, 5.749, 24.323], [7.042, 5.751, 24.324], [4.813, 5.602, 19.03], [7.157, 0.523, 20.712], [7.282, 2.33, 18.974], [9.623, 0.502, 23.219], [3.258, 9.254, 22.939], [2.934, 0.502, 24.754], [3.259, 5.753, 22.937], [0.533, 2.249, 22.737], [8.189, 0.5, 24.746], [4.374, 0.502, 23.23], [10.169, 5.276, 18.892], [5.985, 9.331, 20.615], [0.668, 9.412, 20.617], [3.65, 7.492, 19.113], [4.374, 4.004, 23.228], [2.728, 4.623, 17.422], [3.269, 4.157, 19.462], [7.452, 5.79, 19.122], [0.535, 9.246, 22.737], [8.506, 2.25, 22.931], [1.787, 2.251, 24.323], [2.932, 7.501, 24.752], [0.612, 5.592, 20.605], [7.346, 7.56, 20.885], [9.818, 4.823, 13.884], [4.915, 3.285, 13.319], [9.888, 4.962, 16.131], [9.837, 2.235, 19.122], [6.088, 5.31, 15.862], [5.866, 6.163, 13.211], [0.521, 9.726, 16.147], [8.893, 2.429, 12.932], [3.852, 0.95, 16.913], [2.172, 8.838, 19.429], [3.313, 7.233, 17.203], [8.548, 0.418, 17.183], [0.283, 3.549, 12.902], [5.999, 3.903, 17.338], [3.929, 0.059, 13.57], [9.859, 0.543, 21.083], [8.327, 0.012, 12.022], [0.611, 3.361, 16.058], [8.406, 1.372, 15.546], [3.354, 0.458, 18.906], [5.043, 1.306, 14.874], [8.505, 7.628, 19.315], [7.357, 9.155, 18.986]]}, "structure_after_r2SCAN": {"cell_angstrom": [10.5, 10.5, 30.0], "elements": "O O Si O O O O O O O Si O O O Si Si O O Si Si O O Si Si O O Si O Si Si O Si Si Si Si Si O Si Si O Si O Si O O O O O Si O O O O O O Si O O O O O O O Si O O Si O O O O O O Hf Hf Hf O O O Hf O O O O O Hf O O O Hf Hf Hf O O O Hf O O O O O Hf O O O O O O O Hf O O O O Hf O Hf O O Hf Hf O O O Hf O O O O O Hf O Hf Hf Hf Hf O Hf O O O Hf O Hf O O O Ce O O O Te O O O O O Te Ce O O O O Te Ce Ce Te O", "tags": "101000101101001011110110100000111000111111111010111100001000001000010111221122212111221111121222212112122121221211111212211122222221111211122221111111111111111111111111", "positions_angstrom": [[8.488, 8.804, 10.099], [10.096, 2.97, 6.17], [1.168, 9.715, 11.438], [10.276, 7.886, 8.293], [8.275, 9.634, 7.65], [0.673, 5.413, 7.411], [8.203, 4.702, 10.546], [6.567, 9.819, 5.505], [1.124, 6.294, 9.869], [1.472, 0.486, 12.445], [7.968, 6.648, 6.519], [3.126, 6.128, 14.932], [10.433, 0.871, 7.714], [6.603, 4.826, 8.511], [6.336, 7.292, 12.055], [10.237, 1.318, 6.16], [0.9, 6.72, 16.229], [1.632, 4.97, 12.266], [5.195, 2.888, 11.793], [2.166, 5.458, 10.805], [8.426, 7.992, 5.663], [3.81, 2.254, 11.213], [2.491, 6.409, 16.394], [3.906, 7.888, 8.069], [3.438, 6.428, 11.135], [9.047, 0.356, 5.535], [1.273, 0.52, 8.545], [5.052, 3.951, 6.689], [8.095, 9.594, 6.037], [8.754, 8.41, 8.601], [5.652, 4.099, 10.847], [3.763, 8.02, 11.068], [3.148, 2.694, 9.786], [2.573, 0.771, 6.005], [4.541, 2.48, 7.14], [5.128, 10.182, 6.17], [2.459, 8.777, 11.628], [7.985, 1.605, 11.858], [8.725, 9.061, 11.667], [7.757, 8.011, 12.441], [6.7, 5.084, 10.106], [5.099, 8.348, 11.919], [2.342, 0.525, 13.84], [2.714, 4.238, 9.89], [10.49, 3.576, 10.982], [2.347, 10.496, 7.441], [8.328, 4.558, 17.199], [4.578, 6.407, 7.92], [9.148, 3.483, 10.084], [8.402, 2.072, 10.343], [6.453, 6.597, 10.581], [6.365, 1.79, 11.998], [7.896, 7.128, 8.088], [5.435, 1.147, 6.852], [3.135, 2.264, 6.344], [9.962, 4.317, 7.132], [10.325, 8.943, 11.95], [4.354, 2.448, 8.746], [2.32, 7.533, 7.83], [6.473, 6.124, 6.162], [8.878, 5.3, 6.409], [1.109, 0.936, 5.325], [4.05, 8.498, 9.547], [0.96, 6.769, 8.305], [9.624, 3.639, 8.579], [4.681, 8.892, 7.055], [5.628, 5.337, 7.312], [1.876, 1.848, 9.276], [3.78, 10.468, 5.246], [6.604, 2.636, 16.1], [2.345, 1.953, 14.628], [0.979, 10.075, 9.848], [5.796, 6.252, 22.69], [7.05, 2.75, 24.272], [8.581, 1.076, 19.148], [5.989, 2.765, 20.55], [8.519, 6.254, 22.877], [5.796, 2.751, 22.689], [5.758, 1.002, 24.646], [8.645, 4.45, 19.274], [5.757, 8.007, 24.646], [1.272, 1.058, 17.121], [7.131, 0.675, 14.67], [4.794, 9.671, 18.929], [0.504, 4.503, 24.638], [9.635, 8.003, 23.164], [9.938, 9.966, 19.031], [4.604, 4.575, 21.07], [4.196, 3.632, 15.777], [2.334, 2.925, 16.491], [4.733, 5.19, 14.348], [7.053, 9.749, 24.272], [4.667, 1.003, 20.944], [3.271, 2.754, 22.886], [5.799, 9.748, 22.688], [9.633, 4.503, 23.164], [0.504, 1.002, 24.639], [2.14, 2.924, 18.704], [8.52, 9.752, 22.878], [7.145, 4.49, 20.768], [10.139, 7.972, 20.91], [4.383, 8.006, 23.176], [1.865, 1.072, 20.606], [8.2, 8.001, 24.694], [2.945, 4.503, 24.698], [4.733, 7.975, 20.96], [5.757, 4.505, 24.647], [2.374, 6.574, 19.779], [8.198, 4.503, 24.69], [1.795, 9.752, 24.271], [9.828, 4.467, 21.055], [0.503, 8.003, 24.639], [9.951, 0.57, 14.896], [1.775, 9.848, 14.87], [6.03, 6.214, 20.603], [1.844, 4.385, 20.808], [0.73, 2.72, 20.505], [0.546, 6.247, 22.682], [4.696, 3.112, 18.995], [1.797, 6.25, 24.27], [7.052, 6.253, 24.271], [4.821, 6.077, 18.952], [7.156, 1.013, 20.657], [7.285, 2.816, 18.912], [9.634, 1.004, 23.166], [3.268, 9.755, 22.886], [2.944, 1.003, 24.701], [3.269, 6.254, 22.884], [0.543, 2.751, 22.684], [8.2, 1.001, 24.693], [4.384, 1.004, 23.177], [10.152, 5.81, 18.878], [5.993, 9.806, 20.56], [0.668, 9.905, 20.555], [3.65, 7.951, 19.017], [4.385, 4.505, 23.174], [2.709, 5.046, 17.35], [3.259, 4.628, 19.388], [7.465, 6.315, 19.062], [0.545, 9.748, 22.684], [8.516, 2.752, 22.877], [1.797, 2.752, 24.27], [2.943, 8.003, 24.699], [0.627, 6.085, 20.559], [7.351, 8.039, 20.85], [9.76, 4.96, 13.697], [4.893, 3.4, 13.307], [9.823, 5.352, 15.887], [9.843, 2.738, 19.061], [5.984, 5.64, 15.791], [5.914, 6.193, 13.132], [0.454, 10.151, 16.205], [8.839, 2.486, 12.916], [3.871, 1.336, 16.905], [2.203, 9.311, 19.416], [3.209, 7.655, 17.133], [8.587, 0.9, 17.124], [0.269, 3.62, 12.863], [5.997, 4.269, 17.278], [3.926, 0.225, 13.66], [9.85, 1.046, 21.031], [8.271, 0.044, 12.025], [0.622, 3.77, 15.918], [8.419, 1.79, 15.453], [3.357, 0.914, 18.903], [5.039, 1.536, 14.899], [8.508, 8.079, 19.27], [7.399, 9.642, 18.969]]}, "run_times": ["melt and quench of 2 cells with the learned potential PET-MAD, 64 runs (168 atoms): 3,313 to 7,117 s each on 4 vCPUs (AMD EPYC).", "r²SCAN relaxation, 127 runs (168 atoms): 425 to 18,325 s each on 16 vCPUs (AMD EPYC, Intel Xeon).", "HSE06 single point, 4 runs (168 atoms): 764 to 3,109 s each on 16 vCPUs (AMD EPYC, Intel Xeon)."]}